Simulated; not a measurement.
{"formula": "Ca(BH4)2", "space_group": "Fddd", "property": "Seebeck coefficient against doping and temperature", "of": {"carriers": "holes"}, "method": {"name": "Boltzmann equation at a constant relaxation time, on r²SCAN's bands with spin–orbit coupling", "program": "The DFT code and BoltzTraP2 26.3.1", "known_error": "In our only tests with gaps over 1 eV in r²SCAN, on three oxides and TiCoSb, whose gaps reach 2.2 eV, it fell short of all 14 measured coefficients, typically by a third."}, "notes": ["BoltzTraP2 interpolated the bands from 134 k-points that symmetry leaves distinct, and misses further points near the edges by about 2 meV.", "Each mass is that of one parabolic band with as many holes and the same conductivity or Seebeck coefficient.", "The values without an axis are for grains of all orientations side by side.", "While one sign of carrier conducts, the coefficient depends on how the relaxation time changes with energy, and not on its length. The second set of values has scattering in proportion to the density of states, which in doped crystals missed measurements by more, nearly always falling short, and sometimes had the wrong sign.", "Doping only moves the Fermi level in the static crystal's bands, which is crude at 10²¹ per cm³. Phonon drag and polarons are left out, and whether the crystal can be so doped or so heated isn't calculated.", "The remaining notes are on the crystal's structure and ground state.", "The gap in r²SCAN is typically 20 to 30% too narrow, by our tests."], "caution": "Some of these results are doubtful; see the notes after them.", "structure": {"origin_choice": 2, "cell": {"a": 7.351, "b": 8.746, "c": 12.969}, "sites": [["Ca", "8a", 0.125, 0.125, 0.125], ["B", "16g", 0.125, 0.125, 0.3487], ["H", "32h", 0.0119, 0.3719, 0.205], ["H", "32h", 0.1108, 0.0126, 0.4031]], "relaxed_in": "r²SCAN", "starting_structure": "a calculated one from the Materials Project"}, "values": {"net_doping_per_cm3": [1e+18, 1e+19, 1e+20, 1e+21], "seebeck_coefficient_microvolt_per_K": {"300 K": [610, 415, 235, 94], "600 K": [731, 533, 338, 160], "900 K": [787, 589, 391, 202]}, "seebeck_coefficient_with_scattering_by_density_of_states_microvolt_per_K": {"300 K": [480, 285, 121, 40], "600 K": [622, 425, 235, 82], "900 K": [698, 500, 305, 127]}, "seebeck_coefficient_by_axis_microvolt_per_K": {"a": {"300 K": [603, 408, 230, 88], "600 K": [722, 524, 330, 152], "900 K": [778, 580, 382, 193]}, "b": {"300 K": [610, 415, 236, 99], "600 K": [737, 539, 344, 168], "900 K": [796, 597, 400, 211]}, "c": {"300 K": [618, 422, 241, 96], "600 K": [736, 538, 343, 164], "900 K": [790, 592, 395, 204]}}, "conductivity_over_relaxation_time_1e18_per_ohm_m_s": {"300 K": [0.02, 0.2, 1.9, 16], "600 K": [0.015, 0.15, 1.5, 13], "900 K": [0.011, 0.11, 1.1, 10]}, "conductivity_over_relaxation_time_by_axis_1e18_per_ohm_m_s": {"a": {"300 K": [0.025, 0.25, 2.3, 18], "600 K": [0.018, 0.18, 1.7, 14], "900 K": [0.013, 0.13, 1.3, 11]}, "b": {"300 K": [0.013, 0.13, 1.2, 10], "600 K": [0.0098, 0.098, 0.96, 8.6], "900 K": [0.0077, 0.077, 0.77, 7.0]}, "c": {"300 K": [0.022, 0.22, 2.1, 18], "600 K": [0.018, 0.18, 1.7, 15], "900 K": [0.014, 0.14, 1.4, 12]}}, "fermi_level_below_the_valence_band_top_eV": {"300 K": [-0.1, -0.04, 0.02, 0.12], "600 K": [-0.29, -0.17, -0.05, 0.09], "900 K": [-0.51, -0.34, -0.16, 0.04]}, "conductivity_mass_in_electron_masses": {"300 K": [1.4, 1.4, 1.5, 1.8], "600 K": [1.9, 1.9, 1.9, 2.2], "900 K": [2.5, 2.5, 2.5, 2.8]}, "seebeck_mass_in_electron_masses": {"300 K": [2.5, 2.5, 2.8, 3.3], "600 K": [3.2, 3.2, 3.2, 3.4], "900 K": [3.2, 3.2, 3.2, 3.2]}, "highest_power_factor_over_relaxation_time_1e10_W_per_m_K2_s": {"300 K": 15, "600 K": 33, "900 K": 41}, "doping_at_that_power_factor_per_cm3": {"300 K": 5e+20, "600 K": 1e+21, "900 K": 1e+21}, "seebeck_coefficient_at_that_power_factor_microvolt_per_K": {"300 K": 129, "600 K": 160, "900 K": 202}, "gap_of_these_bands_eV": 5.38}, "ground_state": {"method": "r²SCAN", "program": "dft", "energy_above_hull_meV_per_atom": 0, "magnetic_order": "none"}, "notes_on_the_results": {"notes": ["The bands have a gap of 5.38 eV, against a gap of 5.38 eV without spin–orbit coupling.", "Within 0.3 eV of their top, the valence bands have maxima at Γ (one valley), at the zone-boundary point k = (1, 0, 0) (one valley, shared by 2 bands, 0.04 eV lower), at a point near k = (0.22, 0, 0) (2 valleys, 0.25 eV lower) and at Γ (one valley, 0.28 eV lower). Here k is in the reciprocal axes of the conventional cell. Valleys with a barrier of under 15 meV between them count as one.", "The highest power factor is sought among the dopings of 10¹⁷ to 10²¹ per cm³ that give the coefficient the carriers' own sign, and leave the Fermi level within 0.5 eV of the gap. At 600 and 900 K it is still rising at one of those limits.", "The remaining notes are on the crystal's structure and ground state.", "The crystal's relaxation began in space group Fdd2 with 22 atoms in the primitive cell, and ended within 0.03 Å of the higher symmetry of space group Fddd."]}, "run_times": {"this_property": ["r²SCAN+SOC single point with band energies, 3 runs (22 atoms, 45 k-points): from 9 s (bands at 40 k-points) to 17 s (bands at 35 k-points) on 16 vCPUs, summing to 40 s.", "BoltzTraP2, band interpolation and Boltzmann transport (22 atoms, 12 bands, 134 irreducible k-points): 8 s on 4 vCPUs (AMD EPYC).", "BoltzTraP2, band interpolation and search for valleys (22 atoms, 12 bands, 134 irreducible k-points): 3 s on 4 vCPUs (AMD EPYC).", "Together these used 11 vCPU-minutes."]}}